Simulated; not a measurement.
{"formula": "FeNi", "space_group": "C2/m", "property": "optical response and colour of a metal", "method": {"name": "r²SCAN", "program": "dft", "known_error": "In our tests on 21 metals, its reflectance near 633 nm missed the measured one by 4 percentage points in the median, but by 19 to 28 in copper, TiN and AuAl₂, and in an earlier test by 38 in VN."}, "notes": ["The spectrum is that of independent particles, without local fields or spin–orbit coupling. The free electrons' damping isn't calculated, but taken as 0.1 eV. The transitions between bands are smeared by 0.1 eV, and their lifetimes, which would smooth peaks and dips, are left out.", "A reflectance is a flat surface's at normal incidence, and the colour is that of its mirror reflection in daylight. They and ε are means over polarisations. The film is free-standing and has that mean ε, and the sunlight is AM1.5G. The sphere is far smaller than the wavelength, and a value for a range is a mean over photon energy.", "These are the figures of the magnetic order that is given, and can change much with that order. The plasma energy and colour can be far off if the moments are false.", "The lowest plasmon is taken as the first energy at which ε₁ rises through zero with an ε₂ under 2, or under 5 if that zero is sharp. The strongest peak of energy loss can lie far higher. Over 8 eV ε₁ often grazes zero, so the plasmon can be many eV wide, and another zero could have counted. Its energy hasn't been tested against measurement.", "The remaining notes are on the crystal's structure and ground state.", "r²SCAN puts the magnetic metals Cr, Fe and Co too low in energy beside many of their compounds, so one that has been made can seem unstable, most of all where that element is among its competing phases.", "r²SCAN can give a metal moments that are too large, or that the real one lacks, and can choose the wrong order."], "caution": "The crystal's structure or ground state is in some doubt; see the notes after the results.", "structure": {"cell": {"a": 9.332, "b": 2.499, "c": 4.335, "beta": 117.24}, "sites": [["Fe", "4i", 0.1199, 0, 0.2841], ["Ni", "4i", 0.3715, 0, 0.2109]], "relaxed_in": "r²SCAN", "starting_structure": "a calculated one from the Alexandria database"}, "values": {"unscreened_plasma_energy_of_free_electrons_eV": 6.53, "least_unscreened_plasma_energy_over_polarisations_eV": 6.08, "polarisation_of_plasmon_and_onset": "in the direction in which the crystal conducts best", "lowest_plasmon_eV": 13.8, "interband_onset_eV": null, "reflectance_percent": {"450 nm": 59, "550 nm": 61, "633 nm": 61, "650 nm": 61}, "permittivity_at_633_nm": {"ε1": -4.9, "ε2": 25}, "interband_ε2": {"0.5 eV": 35, "0.75 eV": 29, "1 eV": 23, "1.25 eV": 21, "1.5 eV": 26, "2 eV": 24, "3 eV": 16, "5 eV": 5.6}, "plasmonic_quality_−ε1/ε2_at_633_nm": 0.19, "colour_CIELAB": {"L*": 82, "a*": 0, "b*": 2, "C*": 2}, "sunlight_absorbed_by_an_opaque_piece_percent": 35, "daylight_through_a_10_nm_film_percent": 19, "width_of_hyperbolic_range_eV": 0.0, "absorption_of_a_small_sphere_in_water_um2_per_um3": {"400 to 700 nm": 13, "700 to 1350 nm": 5.0}, "mean_interband_ε2_from_800_to_2500_nm": 26}, "ground_state": {"method": "r²SCAN", "program": "dft", "energy_above_hull_meV_per_atom": 80, "magnetic_order": "ferromagnetic"}, "notes_on_the_results": {"notes": ["The free electrons' plasma energy is 6.53 eV (7.0 along b, 6.5 at 46° from a and 6.1 at 19° from c). The plasmon is given for light polarised in the direction in which the crystal conducts best. That polarisation's ε₁ first rises through zero at 10.06 eV, but with an ε₂ of 2.1 that is too damped to count as a plasmon. With such a loss a zero counts only if its width is under a fifth of its energy, and this one's width is 4.27 eV. The lowest zero that is sharp, or has little loss, is the plasmon at 13.80 eV.", "Up to 8 eV, the mean ε₂ of the transitions between bands has local peaks of 26 at 1.6 eV and 4.8 at 7.3 eV. For light polarised in the direction in which the crystal conducts best, the ε₂ of the transitions between bands is already over 1 at 0.3 eV, the lowest energy that is looked at, so no onset is given. A clear window, in which it stays under 1 just above the plasmon, is looked for only where the plasmon lies under 5 eV.", "At 633 nm, depending on the polarisation, the reflectance runs from 59 to 63%, a contrast of 4 points.", "The absorption of a small sphere of it in water has no strong, clear peak between 0.5 and 5 eV, but rises to 94 μm² per μm³ by 5 eV. The sphere's plasmon needs ε₁ near −3.5 and a small ε₂.", "From 1.36 eV to 1.92 eV, ε₁ is negative for one polarisation and positive for another, and that is the widest of several such stretches. But to count as hyperbolic it has to be larger in size than ε₂ in both, and no such range is 0.05 eV wide. Within that stretch it comes nearest at 1.52 eV, where ε is −8.3 + 27i along b and 4.2 + 23i at 18° from a.", "The remaining notes are on the crystal's structure and ground state.", "The crystal lies 80 meV per atom above another structure of this formula, a measured one (COD 9010017) in space group P4/mmm."]}, "run_times": {"this_property": ["r²SCAN single point with independent-particle optics (4 atoms, 5,292 k-points, 2,646-point k-mesh for the optics, 75 bands, k·p interpolation between the k-points, spin-polarised): 8.3 min on 16 vCPUs (Intel Xeon)."]}}